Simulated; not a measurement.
{"formula": "BaSrNiIr", "space_group": "R3m", "property": "electric field gradients and quadrupole couplings", "method": {"name": "r²SCAN+rVV10", "program": "our DFT code", "known_error": "In our tests on 74 crystals, none a known magnet or with a U, 83 quadrupole couplings lay typically 10% from the measured ones, but small ones can be far off, and in four salts with nearly degenerate d orbitals Fe's Mössbauer splittings were mostly 1.6 to 3 times too large."}, "notes": ["The gradients are for atoms at rest. Vzz is the tensor's principal value of largest size. A coupling is the size of eQVzz/h, for the isotope's tabulated quadrupole moment Q (Stone, IAEA, INDC(NDS)-0833, 2021). The gradients are calculated with harder PAW data than usual, which can change the gradients at elements other than Ir by about a tenth.", "Spin–orbit coupling is left out, which can move the gradients at and beside Ir. In our tests it moved some heavy elements' by next to nothing, and Bi's in Bi₂Se₃ by over half.", "The gradient at Ni and Ir is less sure than the known error says. In our repeats of gradients over 0.3 × 10²¹ V/m² that passed our other checks, our DFT code's and VASP's sizes differed by over a quarter at 17 of 48 sites of Ni and 12 of 44 of Ir, against 4% of all others.", "The gradients are those of the magnetic state, whose order, uneven filling of the orbitals or slight distortion can give a site a gradient or an asymmetry that the structure's symmetry forbids. Where it makes a site's atoms differ, the largest is given. An NQR line leaves out the hyperfine field of that order, which would split it."], "caution": "Some of these results are doubtful; see the notes after them.", "values": {"sites": {"Ba": {"Vzz_1e21_V_per_m2": null}, "Sr": {"Vzz_1e21_V_per_m2": null}, "Ni": {"Vzz_1e21_V_per_m2": -5.87, "asymmetry": 0.0, "isotope": "61Ni", "quadrupole_coupling_size_MHz": 23.0, "highest_NQR_line_MHz": 11.5}}}, "structure": {"cell": {"a": 4.209, "c": 24.632}, "sites": [["Ba", "3a", 0, 0, 0], ["Sr", "3a", 0, 0, 0.1627], ["Ni", "3a", 0, 0, 0.4181], ["Ir", "3a", 0, 0, 0.7503]], "relaxed_in": "r²SCAN+rVV10", "starting_structure": "a calculated one from the Alexandria database"}, "ground_state": {"method": "r²SCAN+rVV10", "program": "our DFT code", "energy_above_hull_meV_per_atom": 15, "magnetic_order": "ferromagnetic", "kind_of_order_is_decided_in_this_method": false}, "notes_on_the_results": {"notes": ["In 10²¹ V/m², Vzz comes out as −6.25 (asymmetry 0.00) at Ba and −0.52 (asymmetry 0.00) at Sr. That isn't given as a value, since it changes much with the k-points.", "By Löwdin's projections, Ir's d orbitals hold 8.22 electrons, and dxy + dx²−y² − (dxz + dyz)/2 − dz² is −0.25, with z along the axis of Vzz. These counts move charge from anions to cations, so they compare only between sites with like neighbours, and to about 0.03 electron. A positive imbalance makes Vzz more positive, but uneven p orbitals, which aren't counted, often outweigh it.", "At Ni, a coarser mesh of k-points may change the gradient by up to a quarter, or by 0.04 × 10²¹ V/m² where it is small.", "The remaining notes are on the crystal's structure and ground state.", "The magnetic order is undecided, since a rougher run with opposed spins, which are slight within the atomic spheres, ended near or below parallel spins and wasn't followed up. DFT often gives a metal weak moments that the real one lacks, so this one's may not be real."]}, "run_times": {"this_property": ["Our DFT code, r²SCAN+rVV10 single point with electric field gradients (4 atoms, 10,584 k-points, spin-polarised, 800 eV cutoff): 24 min on 32 vCPUs (Intel Xeon).", "Our DFT code, r²SCAN+rVV10 single point with electric field gradients (4 atoms, 3,200 k-points, spin-polarised, 800 eV cutoff): 5.7 min on 16 vCPUs (AMD EPYC).", "Our DFT code, r²SCAN+rVV10 single point, 2 runs (4 atoms, 2,048 k-points, spin-polarised): 62 s to 1.8 min each on 16 vCPUs (AMD EPYC).", "Together these used 15 vCPU-hours."]}}